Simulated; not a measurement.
{"material": "amorphous SiO₂/largely crystalline HfO₂ with an oxide layer of 75% Gd and 25% In", "family": "dipole layers between amorphous silica and largely crystalline hafnia", "design": {"dopant": "Gd", "codopant": "In", "share": 25}, "added_cations_1e14_per_cm2": {"Gd": 5.44, "In": 1.81}, "method": "Learned potentials made this structure. NEP89 quenched the two films, and PET-MAD relaxed them, and then, with every mass set to 25 u, melted the middle of the stack at 5000 K, held it at 3200 K for 4.5 ps, cooled it to 1400 K in 9 ps and then to 100 K, and relaxed it. r²SCAN in VASP at 420 eV (PAW, Γ point, dipole correction) then relaxed it for up to 12 steps, towards 0.12 eV/Å. Atoms tagged 0 stayed where the potentials put them, and those tagged 2 moved as one body. A threshold shift is the vacuum step of a blank, which is the same stack with a layer of HfO₂, less this stack's. The learned potential is poor for open 4f shells, so it melted Y in place of Gd, and only the DFT relaxation tells the two apart. There Gd is trivalent, with its 4f electrons held in the core, so their levels are left out of the gap. Our DFT code has no PAW file of Eu, Gd or Yb with 4f in the core, so VASP calculated these cells. The undoped ones are our DFT code's.", "check_against_measurements": "This method missed its check: for six elements, differences between mean shifts were 0.32 V off, where 0.25 was allowed and predicting no change gives 0.44. That supports a large change's direction, and not its size. The other quantities are unchecked. Measured with Gd alone, in other stacks: about −0.35 V from a cap of unknown dose, though +0.11 V without the gate's silicon overlayer (Caraveo-Frescas et al., Applied Physics Letters, 2012). No measured shift was compared for In.", "limits": "There is no silicon channel, gate metal or fixed charge, and the layer was put at the interface by hand. The potentials have no explicit long-range electrostatics. PET-MAD's energies favour large dipoles more than r²SCAN's do, so it probably exaggerates differences between layers. The slab's free faces can set its gap. The melt's height is fixed by an assumed volume for each oxide, which the added thickness mostly repeats.", "note": "This is one small glass. Its step scatters from glass to glass by 0.6 to 1.2 V, depending on the layer, so only the mean of many is a prediction. A state's shares are of its weight inside VASP's PAW spheres, and another division would give other shares.", "zero_of_the_shifts": "The blank only adds HfO₂ to HfO₂, which should shift nothing, yet its vacuum step lies 0.26 ± 0.05 V from that of the stack with no layer, for an unknown cause. So the zero of these shifts is unsure by about that much, and those from the blank were mostly more negative than the measured ones.", "threshold_shift_of_all_cells_V": {"mean": -0.324, "standard_error": 0.075, "cells": 127, "mean_from_the_stack_with_no_layer": -0.064}, "r2SCAN": {"vacuum_step_hafnia_less_silica_eV": -1.064, "slab_gap_eV": 3.894, "highest_filled_state_shares": {"O": 0.92, "Si": 0.0, "Hf": 0.0, "Gd": 0.06, "In": 0.02}, "lowest_empty_state_shares": {"O": 0.44, "Si": 0.19, "Hf": 0.14, "Gd": 0.05, "In": 0.18}, "threshold_shift_V": -0.563, "largest_force_left_eV_per_angstrom": 0.087, "dopants": {"Gd": {"effective_coordination_number": 5.27, "oxygen_bond_angstrom": 2.287, "share_of_its_oxygens_on_Si": 0.6, "share_of_its_oxygens_on_Hf": 0.4}, "In": {"effective_coordination_number": 4.93, "oxygen_bond_angstrom": 2.139, "share_of_its_oxygens_on_Si": 0.6, "share_of_its_oxygens_on_Hf": 0.3}}, "Si_O_Si_bridges": 39, "oxygens_on_one_Si": 17, "O_O_bonds": 0}, "structure_from_the_learned_potentials": {"cell_angstrom": [10.5, 10.5, 29.0], "elements": "O O O Si O Si Si Si O O O O O O Si O Si Si O O O O O O Si O Si O O Si Si Si O Si O O O Si Si O O O O O O O O Si O O O Si O Si O O O O O O Si O Si O Si O Si O Si O Si O O O O O O O Hf O O O O O O Hf Hf Hf O Hf O Hf O O Hf O O O O O O O O O O Hf O O Hf O O O O Hf O Hf Hf O O O O Hf O Hf O O Hf O O O Hf Hf O O Hf Hf Hf Hf O Hf Hf O O Hf Gd O O Gd In O In Gd Gd O O Gd O O O O O Gd O O", "tags": "10100011111111100111100011000101010111110011101110101110000000100111000011211211212212221111122212121121122211221111222221211221111121222221222111111111111111111111", "positions_angstrom": [[4.815, 7.507, 11.284], [4.009, 0.845, 5.631], [10.407, 2.736, 10.091], [4.506, 9.771, 5.746], [3.148, 3.468, 6.098], [2.521, 4.906, 6.695], [3.621, 4.862, 9.634], [9.081, 2.98, 9.151], [4.9, 10.297, 11.969], [8.912, 9.136, 14.574], [9.12, 2.5, 12.396], [9.413, 7.622, 11.989], [2.556, 5.494, 10.643], [5.442, 6.387, 14.128], [7.569, 2.667, 11.689], [4.399, 2.02, 7.991], [7.486, 9.611, 5.937], [3.601, 1.843, 9.385], [2.868, 5.073, 13.399], [3.058, 0.657, 10.193], [7.164, 9.069, 11.787], [7.993, 0.663, 5.796], [10.472, 0.589, 6.18], [8.596, 8.468, 5.523], [6.248, 10.294, 11.141], [7.281, 6.718, 10.634], [9.773, 7.464, 6.079], [3.448, 8.718, 5.035], [9.188, 4.302, 8.208], [0.124, 2.839, 11.724], [3.411, 1.947, 6.694], [6.512, 6.367, 15.356], [0.634, 7.739, 5.189], [9.302, 7.634, 15.152], [2.069, 1.305, 7.352], [1.068, 1.708, 12.39], [0.732, 9.522, 12.303], [8.165, 8.002, 11.047], [1.907, 5.399, 12.139], [0.662, 4.331, 12.071], [2.666, 6.396, 5.987], [0.243, 10.16, 8.576], [8.773, 8.755, 9.726], [3.452, 3.268, 10.025], [1.391, 6.913, 12.404], [9.349, 5.873, 6.006], [5.93, 9.997, 9.575], [0.484, 8.054, 11.723], [0.719, 8.018, 10.092], [8.902, 1.745, 8.074], [7.121, 1.122, 11.388], [9.834, 4.478, 6.72], [5.142, 5.242, 9.953], [5.038, 1.031, 14.836], [7.859, 3.224, 10.17], [1.863, 9.152, 6.875], [10.144, 7.732, 7.656], [6.03, 9.548, 5.164], [9.42, 3.087, 5.914], [0.948, 4.583, 6.869], [9.185, 1.55, 6.474], [3.348, 5.159, 8.052], [5.696, 6.754, 10.207], [7.209, 9.273, 7.5], [2.166, 7.961, 5.76], [6.55, 3.503, 12.552], [10.222, 8.664, 8.993], [0.268, 7.018, 15.039], [1.078, 0.036, 7.236], [4.611, 9.432, 7.344], [5.838, 8.989, 8.298], [5.655, 7.423, 8.687], [9.418, 4.139, 16.583], [4.124, 0.728, 16.191], [1.647, 4.29, 23.913], [2.954, 0.762, 19.912], [6.033, 7.817, 20.253], [4.085, 0.781, 23.963], [9.649, 0.646, 18.603], [8.589, 6.209, 19.136], [1.682, 2.544, 21.956], [6.072, 7.56, 16.431], [1.646, 0.79, 23.909], [6.898, 7.785, 23.914], [0.12, 2.471, 18.489], [5.523, 4.284, 22.44], [0.275, 4.287, 22.437], [8.191, 6.033, 23.537], [0.503, 4.331, 20.267], [6.743, 2.514, 19.852], [5.589, 2.561, 18.119], [1.948, 6.044, 19.721], [2.964, 2.454, 18.075], [4.088, 4.283, 23.964], [5.523, 0.782, 22.441], [9.336, 0.786, 23.965], [5.878, 10.12, 14.652], [1.684, 9.535, 21.955], [8.481, 9.188, 18.987], [9.339, 4.285, 23.963], [0.541, 7.781, 20.285], [0.459, 9.541, 18.298], [9.654, 2.538, 22.147], [6.095, 2.216, 15.156], [5.756, 9.716, 18.109], [8.19, 9.533, 23.539], [9.66, 9.538, 22.15], [4.406, 2.533, 22.15], [6.812, 9.696, 19.846], [5.834, 4.262, 20.397], [6.933, 6.036, 21.954], [9.658, 6.036, 22.144], [3.112, 7.759, 19.681], [4.083, 4.224, 17.848], [3.63, 4.322, 15.952], [9.786, 4.427, 18.427], [8.188, 2.535, 23.54], [4.408, 9.532, 22.147], [6.934, 9.53, 21.956], [6.898, 4.287, 23.91], [1.648, 7.784, 23.907], [4.24, 0.844, 18.288], [1.684, 6.032, 21.951], [9.837, 7.753, 18.538], [5.368, 5.9, 18.361], [4.408, 6.033, 22.147], [0.272, 0.789, 22.44], [5.549, 0.818, 20.233], [0.472, 0.718, 20.32], [8.379, 0.893, 17.028], [1.912, 9.503, 19.758], [1.754, 2.53, 19.767], [9.34, 7.783, 23.96], [7.937, 3.69, 18.797], [0.275, 7.784, 22.435], [5.526, 7.782, 22.44], [2.939, 6.032, 23.536], [2.938, 2.535, 23.538], [4.088, 7.782, 23.964], [6.732, 5.973, 19.785], [2.939, 9.532, 23.538], [6.932, 2.534, 21.957], [6.895, 0.784, 23.91], [4.257, 7.689, 17.755], [10.176, 0.256, 13.723], [0.832, 0.298, 15.391], [2.995, 4.308, 19.708], [7.55, 3.058, 16.547], [2.887, 0.527, 12.372], [8.995, 7.955, 16.747], [2.519, 9.808, 15.746], [2.177, 6.015, 15.485], [7.312, 9.538, 16.291], [3.118, 9.589, 17.962], [4.072, 1.753, 13.717], [4.977, 4.024, 14.056], [6.428, 4.828, 15.87], [2.968, 6.042, 17.774], [3.316, 7.835, 15.977], [0.531, 6.091, 18.193], [8.101, 0.99, 19.874], [4.914, 8.42, 13.241], [3.101, 9.488, 13.751], [8.004, 6.701, 14.769]]}, "structure_after_r2SCAN": {"cell_angstrom": [10.5, 10.5, 29.0], "elements": "O O O Si O Si Si Si O O O O O O Si O Si Si O O O O O O Si O Si O O Si Si Si O Si O O O Si Si O O O O O O O O Si O O O Si O Si O O O O O O Si O Si O Si O Si O Si O Si O O O O O O O Hf O O O O O O Hf Hf Hf O Hf O Hf O O Hf O O O O O O O O O O Hf O O Hf O O O O Hf O Hf Hf O O O O Hf O Hf O O Hf O O O Hf Hf O O Hf Hf Hf Hf O Hf Hf O O Hf Gd O O Gd In O In Gd Gd O O Gd O O O O O Gd O O", "tags": "10100011111111100111100011000101010111110011101110101110000000100111000011211211212212221111122212121121122211221111222221211221111121222221222111111111111111111111", "positions_angstrom": [[4.799, 7.446, 11.247], [4.009, 0.845, 5.631], [10.398, 2.735, 10.052], [4.506, 9.771, 5.746], [3.148, 3.468, 6.098], [2.521, 4.906, 6.695], [3.632, 4.833, 9.619], [9.067, 2.976, 9.135], [4.858, 10.248, 11.912], [8.852, 9.068, 14.401], [9.1, 2.501, 12.35], [9.424, 7.553, 11.943], [2.545, 5.465, 10.597], [5.312, 6.284, 14.03], [7.545, 2.635, 11.658], [4.399, 2.02, 7.991], [7.486, 9.611, 5.937], [3.606, 1.816, 9.379], [2.791, 4.998, 13.329], [3.014, 0.615, 10.128], [7.158, 9.019, 11.757], [7.993, 0.663, 5.796], [10.472, 0.589, 6.18], [8.596, 8.468, 5.523], [6.239, 10.254, 11.142], [7.288, 6.668, 10.605], [9.773, 7.464, 6.079], [3.448, 8.718, 5.035], [9.188, 4.302, 8.208], [0.098, 2.861, 11.678], [3.411, 1.947, 6.694], [6.393, 6.31, 15.24], [0.634, 7.739, 5.189], [9.2, 7.558, 14.967], [2.069, 1.305, 7.352], [1.053, 1.743, 12.33], [0.671, 9.538, 12.219], [8.162, 7.956, 11.023], [1.863, 5.395, 12.074], [0.583, 4.377, 11.989], [2.666, 6.396, 5.987], [0.243, 10.16, 8.576], [8.776, 8.736, 9.72], [3.466, 3.239, 10.026], [1.432, 6.933, 12.358], [9.349, 5.873, 6.006], [5.941, 10.003, 9.562], [0.479, 8.041, 11.684], [0.731, 7.994, 10.059], [8.902, 1.745, 8.074], [7.124, 1.073, 11.418], [9.834, 4.478, 6.72], [5.16, 5.198, 9.922], [4.935, 0.972, 14.726], [7.824, 3.174, 10.133], [1.863, 9.152, 6.875], [10.144, 7.732, 7.656], [6.03, 9.548, 5.164], [9.42, 3.087, 5.914], [0.948, 4.583, 6.869], [9.185, 1.55, 6.474], [3.348, 5.159, 8.052], [5.703, 6.714, 10.181], [7.209, 9.273, 7.5], [2.166, 7.961, 5.76], [6.519, 3.479, 12.496], [10.223, 8.663, 8.987], [0.146, 6.914, 14.84], [1.078, 0.036, 7.236], [4.611, 9.432, 7.344], [5.838, 8.989, 8.298], [5.655, 7.423, 8.687], [9.366, 4.142, 16.45], [4.007, 0.678, 16.072], [1.539, 4.276, 23.714], [2.841, 0.723, 19.746], [5.964, 7.801, 20.056], [3.978, 0.767, 23.764], [9.584, 0.613, 18.409], [8.497, 6.218, 18.974], [1.574, 2.53, 21.757], [5.94, 7.518, 16.292], [1.538, 0.776, 23.71], [6.79, 7.771, 23.715], [0.025, 2.453, 18.333], [5.415, 4.271, 22.241], [0.167, 4.273, 22.238], [8.083, 6.02, 23.338], [0.393, 4.319, 20.092], [6.646, 2.497, 19.679], [5.515, 2.519, 17.965], [1.845, 6.016, 19.559], [2.896, 2.423, 17.952], [3.98, 4.269, 23.765], [5.415, 0.769, 22.242], [9.228, 0.772, 23.766], [5.789, 10.074, 14.546], [1.576, 9.521, 21.756], [8.388, 9.183, 18.748], [9.231, 4.271, 23.764], [0.432, 7.761, 20.105], [0.386, 9.504, 18.116], [9.546, 2.524, 21.948], [6.0, 2.147, 15.047], [5.687, 9.737, 17.95], [8.082, 9.519, 23.34], [9.552, 9.524, 21.951], [4.298, 2.519, 21.951], [6.738, 9.686, 19.657], [5.715, 4.24, 20.209], [6.825, 6.022, 21.755], [9.55, 6.022, 21.945], [3.0, 7.717, 19.542], [4.02, 4.184, 17.751], [3.55, 4.239, 15.883], [9.686, 4.426, 18.29], [8.08, 2.521, 23.341], [4.3, 9.518, 21.948], [6.826, 9.516, 21.757], [6.79, 4.273, 23.711], [1.54, 7.77, 23.708], [4.149, 0.806, 18.146], [1.576, 6.018, 21.752], [9.745, 7.728, 18.362], [5.278, 5.882, 18.216], [4.3, 6.019, 21.948], [0.164, 0.775, 22.241], [5.46, 0.798, 20.066], [0.364, 0.684, 20.134], [8.372, 0.868, 16.819], [1.814, 9.468, 19.591], [1.654, 2.497, 19.587], [9.232, 7.77, 23.761], [7.838, 3.719, 18.677], [0.167, 7.77, 22.236], [5.418, 7.769, 22.241], [2.831, 6.018, 23.337], [2.83, 2.521, 23.34], [3.98, 7.768, 23.765], [6.645, 5.945, 19.613], [2.831, 9.518, 23.339], [6.824, 2.52, 21.758], [6.787, 0.77, 23.711], [4.157, 7.63, 17.616], [10.042, 0.291, 13.614], [0.704, 0.304, 15.3], [2.873, 4.277, 19.563], [7.487, 3.019, 16.405], [2.794, 0.473, 12.284], [8.93, 7.872, 16.571], [2.365, 9.765, 15.655], [2.05, 5.926, 15.398], [7.261, 9.496, 16.158], [3.052, 9.535, 17.845], [3.984, 1.7, 13.603], [4.865, 3.954, 13.957], [6.329, 4.793, 15.797], [2.89, 5.994, 17.658], [3.195, 7.784, 15.86], [0.441, 6.076, 18.022], [7.994, 0.98, 19.625], [4.794, 8.353, 13.224], [2.992, 9.465, 13.683], [7.864, 6.666, 14.614]]}, "run_times": ["melt and quench of 2 cells with the learned potential PET-MAD, 64 runs (164 atoms): 2,525 to 8,018 s each on 4 vCPUs (AMD EPYC, Intel Xeon).", "r²SCAN relaxation in VASP, 128 runs (164 atoms): 1,011 to 12,956 s each on 16 vCPUs (AMD EPYC, Intel Xeon).", "HSE06 single point in VASP, 4 runs (164 atoms): 1,352 to 2,880 s each on 16 vCPUs (AMD EPYC)."]}